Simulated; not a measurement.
{"property": "core-level binding energies and their shifts (XPS)", "surface": "bare Mo(110)", "species": "IMe (1,3-dimethylimidazol-2-ylidene), adsorbed whole. 1 of its C is bonded to 3 Mo of the surface; 2 of its N are each bonded to 1 Mo of the surface; 2 of its C are each bonded to 1 Mo of the surface.", "structure_from": "r²SCAN+rVV10 in our DFT code relaxed it, after a search with a learned potential. It's the lowest structure found in which the adsorbate stays whole, and its reactions, which may lead lower, weren't searched for. In that functional it lies at -3.68 eV from the clean slab and the free adsorbate.", "series": ["Core levels after adsorption of IMe on the close-packed faces of bare metals, changing the metal", "Core levels after adsorption of IMe on the metals, nitrides and oxides that meet in selective deposition, changing the surface"], "slab": "The slab was cut from the bulk crystal, with 4 atomic layers. The lowest 2 are held at the bulk's places. Here its cell has 64 Mo, 5 C, 2 N and 8 H in all, on 1.12 nm², which makes 0.89 of the added species per nm².", "definition": "A binding energy is the energy that takes one electron out of that atom's core shell, with the other electrons relaxed and the nuclei held, as in the main line of an X-ray photoelectron spectrum (XPS). It counts from the Fermi level. For a shift from a gas, the clean face's work function is added. A shift is this line less the other, so that a positive one is a higher binding energy. Its initial-state part is the change in the depth of the shell's Kohn–Sham level without a hole, and its final-state part is the rest, which is negative where the hole is better screened. Satellites, multiplets and vibrations are left out.", "method": "Plane-wave PAW DFT in VASP 6.6.1, in r²SCAN, RPBE and PBEsol, all on that one structure, with a cutoff of 450 eV, real-space projectors, Gaussian smearing of 0.15 eV, a Γ-centred 3×3 mesh, and the Coulomb kernel cut off across the vacuum. The PAW files are Mo_sv, C, N_GW and H. Each energy is the difference of two self-consistent total energies, with and without the hole (ΔSCF). The hole is spherical and has no spin, and the rest of the core is frozen. The runs have no spin. The electron goes to the Fermi level. Our own classical correction, for a charge and its mirror image with the calculated dipole, takes out the repulsion of the hole's periodic images. Charges are Bader's, from critic2, and count the hole's own. They're only a rough guide to a shift, since a hole makes its atom's basin swell, and the border between two atoms of one element moves easily. So a species' gain of Bader electrons overstates what the hole draws from the slab, most of all where its atom is bonded to the surface. A bond here is a distance within about 0.4 Å of the sum of two covalent radii.", "scale": "The calculation gives only differences, so each functional is made to match one measured line of each element, which no shift depends on: N 1s at 405.52 eV in NH3 gas (as given by Jana and Herbert, 2023); C 1s at 290.84 eV in CH4 gas (as given by Wang and Chong, 2025); Mo 3d5/2 at 227.9 eV from the Fermi level in molybdenum (as given by the X-Ray Data Booklet).", "known_errors": "Our lab check was on faces of metals, clean and with atoms or small molecules. r²SCAN missed 19 measured shifts of the substrate's own top atoms by 0.07 eV on average, or 20% of their mean size (RPBE by 0.06 eV and PBEsol by 0.06 eV), and by 0.1 at most, and had the right sign in 15 of the 15 of 0.2 eV or more. It missed 34 binding energies by 0.20 eV on average, or 0.05% (RPBE by 0.26 eV and PBEsol by 0.27 eV), and by 0.7 at most. In a change of those from one species or surface to another it missed by 0.29 eV, or 23% of the changes' mean size. That met our own marks. It had no case like this one, with such a species on this sort of substrate, so these values' errors may be larger. On the molecules by which we chose the PAW files, r²SCAN's shifts differed on average from those of all-electron PySCF, whose whole core relaxes, by 0.04 eV for N (1%; 8 molecules; 0.02 eV in the final-state part alone), 0.05 eV for C (1%; 10 molecules; 0.03 eV in the final-state part alone) and 0.17 eV for Mo (3%; 4 molecules; 0.04 eV in the final-state part alone). In tests on Al, Cu or Ru, a line moved by 0.02 eV on average and 0.07 at most with the holes twice as far apart, at the same coverage (6 holes, in PBEsol); by 0.01 eV on average and 0.02 at most with a finer k-mesh (6 holes, in PBEsol); by 0.04 eV on average and 0.14 at most with a cutoff of 600 eV and exact projectors (6 holes, in r²SCAN). At the top of a tall species the holes' distance moved one by 0.11 eV. No thicker slab of a metal was tested. No shift of a surface species from a free molecule was checked against measurements, and such a one also has the error of the face's vacuum level. The lines are for this coverage, and include the field of the species in the other cells. In three PBEsol tests outside metals, a quarter of the coverage moved a line by 0.14 to 0.37 eV, or 14 to 27% of the species' change to the vacuum level. A line also depends on its structure: bonds 0.02 Å shorter moved one molecule's Hf 4f by 0.22 eV.", "substrate": {"about": "Its own lines are of a hole in a supercell of 64 atoms of the bulk crystal, at the slab's calculated lattice. The scales' crystals have lattices of their own, so even a pure metal's line can differ a little from the one that sets its scale.", "binding_energy_eV": {"Mo 3d5/2": {"r²SCAN": 227.9, "RPBE": 227.9, "PBEsol": 227.9}}, "clean_face's_work_function_eV": {"r²SCAN": 4.63, "RPBE": 4.45, "PBEsol": 4.74}, "work_function_with_the_species_in_r²SCAN_eV": 3.44}, "lines": [{"line": "N 1s", "atom": "N1", "which_is": "N in IMe, bonded to 3 C, and to Mo of the surface", "atoms_like_it_with_itself": 2, "bond_lengths_ang": {"C": [1.45, 1.46, 1.46], "surface Mo": [2.11]}, "height_over_the_clean_face's_outermost_heavy_atom_ang": 2.1, "binding_energy_eV": {"r²SCAN": 400.1, "RPBE": 400.13, "PBEsol": 400.27}, "shifts": [{"from": "free IMe's N bonded to 3 C", "eV": {"r²SCAN": -1.07, "RPBE": -1.15, "PBEsol": -0.96}, "initial-state_part_in_r²SCAN_eV": 1.77, "final-state_part_in_r²SCAN_eV": -2.84}], "in_r²SCAN": {"bader_charge_without_and_with_the_hole_e": [-1.24, -1.21], "species'_gain_of_bader_electrons_with_the_hole": 0.77, "correction_for_the_hole's_images_already_included_eV": -0.01}}, {"line": "C 1s", "atom": "C2", "which_is": "C in IMe, bonded to 2 N, and to 3 Mo of the surface", "atoms_like_it_with_itself": 1, "bond_lengths_ang": {"N": [1.46, 1.46], "surface Mo": [2.12, 2.43, 2.44]}, "height_over_the_clean_face's_outermost_heavy_atom_ang": 1.6, "binding_energy_eV": {"r²SCAN": 284.78, "RPBE": 284.85, "PBEsol": 285.04}, "shifts": [{"from": "free IMe's C bonded to 2 N", "eV": {"r²SCAN": -0.64, "RPBE": -0.66, "PBEsol": -0.4}, "initial-state_part_in_r²SCAN_eV": 2.66, "final-state_part_in_r²SCAN_eV": -3.3}], "in_r²SCAN": {"bader_charge_without_and_with_the_hole_e": [0.13, -0.51], "species'_gain_of_bader_electrons_with_the_hole": 0.89, "correction_for_the_hole's_images_already_included_eV": 0.0}}, {"line": "C 1s", "atom": "C3", "which_is": "C in IMe, bonded to H, N and C, and to Mo of the surface", "atoms_like_it_with_itself": 2, "bond_lengths_ang": {"H": [1.08], "N": [1.45], "C": [1.46], "surface Mo": [2.37]}, "height_over_the_clean_face's_outermost_heavy_atom_ang": 2.2, "binding_energy_eV": {"r²SCAN": 285.13, "RPBE": 285.16, "PBEsol": 285.29}, "shifts": [{"from": "free IMe's C bonded to H, C and N", "eV": {"r²SCAN": -1.12, "RPBE": -1.17, "PBEsol": -0.94}, "initial-state_part_in_r²SCAN_eV": 1.93, "final-state_part_in_r²SCAN_eV": -3.05}], "in_r²SCAN": {"bader_charge_without_and_with_the_hole_e": [0.06, -0.88], "species'_gain_of_bader_electrons_with_the_hole": 0.83, "correction_for_the_hole's_images_already_included_eV": 0.0}}, {"line": "C 1s", "atom": "C4", "which_is": "C in IMe, bonded to 3 H and N", "atoms_like_it_with_itself": 2, "bond_lengths_ang": {"H": [1.09, 1.09, 1.09], "N": [1.46]}, "height_over_the_clean_face's_outermost_heavy_atom_ang": 3.2, "binding_energy_eV": {"r²SCAN": 286.1, "RPBE": 286.06, "PBEsol": 286.02}, "shifts": [{"from": "free IMe's C bonded to 3 H and N", "eV": {"r²SCAN": -1.02, "RPBE": -1.16, "PBEsol": -0.98}, "initial-state_part_in_r²SCAN_eV": 1.41, "final-state_part_in_r²SCAN_eV": -2.43}], "in_r²SCAN": {"bader_charge_without_and_with_the_hole_e": [0.34, -0.79], "species'_gain_of_bader_electrons_with_the_hole": 0.63, "correction_for_the_hole's_images_already_included_eV": -0.04}}, {"line": "Mo 3d5/2", "atom": "Mo5", "which_is": "surface Mo bonded to 10 Mo, and to N and C of the species", "atoms_like_it_with_itself": 2, "bond_lengths_ang": {"Mo": "2.70 to 3.16", "species N": [2.11], "species C": [2.43]}, "height_over_the_clean_face's_outermost_heavy_atom_ang": 0.0, "binding_energy_eV": {"r²SCAN": 227.98, "RPBE": 227.95, "PBEsol": 227.95}, "shifts": [{"from": "the substrate's own line", "eV": {"r²SCAN": 0.08, "RPBE": 0.06, "PBEsol": 0.06}, "initial-state_part_in_r²SCAN_eV": 0.17, "final-state_part_in_r²SCAN_eV": -0.09}], "in_r²SCAN": {"bader_charge_without_and_with_the_hole_e": [0.36, -0.1], "correction_for_the_hole's_images_already_included_eV": 0.0}}, {"line": "Mo 3d5/2", "atom": "Mo6", "which_is": "surface Mo bonded to 10 Mo, and to 2 C of the species", "atoms_like_it_with_itself": 1, "bond_lengths_ang": {"Mo": "2.71 to 3.20", "species C": [2.37, 2.37]}, "height_over_the_clean_face's_outermost_heavy_atom_ang": 0.1, "binding_energy_eV": {"r²SCAN": 227.79, "RPBE": 227.77, "PBEsol": 227.77}, "shifts": [{"from": "the substrate's own line", "eV": {"r²SCAN": -0.1, "RPBE": -0.12, "PBEsol": -0.12}, "initial-state_part_in_r²SCAN_eV": 0.01, "final-state_part_in_r²SCAN_eV": -0.11}], "in_r²SCAN": {"bader_charge_without_and_with_the_hole_e": [0.23, -0.23], "correction_for_the_hole's_images_already_included_eV": 0.0}}, {"line": "Mo 3d5/2", "atom": "Mo7", "which_is": "surface Mo bonded to 10 Mo, and to C of the species", "atoms_like_it_with_itself": 1, "bond_lengths_ang": {"Mo": "2.63 to 3.23", "species C": [2.12]}, "height_over_the_clean_face's_outermost_heavy_atom_ang": 0.1, "binding_energy_eV": {"r²SCAN": 227.73, "RPBE": 227.71, "PBEsol": 227.7}, "shifts": [{"from": "the substrate's own line", "eV": {"r²SCAN": -0.17, "RPBE": -0.19, "PBEsol": -0.2}, "initial-state_part_in_r²SCAN_eV": -0.1, "final-state_part_in_r²SCAN_eV": -0.07}], "in_r²SCAN": {"bader_charge_without_and_with_the_hole_e": [0.29, -0.18], "correction_for_the_hole's_images_already_included_eV": 0.0}}], "agreement_of_the_functionals": {"shifts_whose_sign_they_agree_on": 6, "shifts_whose_sign_they_disagree_on": 0, "other_shifts_within_0.1_eV_of_zero_in_one_or_more": 1, "their_mean_span": "0.13 eV, or 22% of the shifts' mean size"}, "clean_face's_top_atoms'_binding_energies_in_r²SCAN_eV": ["Mo bonded to 10 Mo, 0.0 Å deep: 227.71", "Mo bonded to 14 Mo, 2.1 Å deep: 228.03"], "structure": {"about": "In Å, with z along the outward normal. The atoms with lines are numbered, and the rest of the species and the slab's nearest atoms follow.", "cell_ang": [[10.891, 0.0, 0.0], [-3.63, 10.268, 0.0], [0.0, 0.0, 21.0]], "atoms": ["N1 0.00 0.00 0.00", "C2 0.05 1.39 -0.46", "C3 1.38 -0.44 0.05", "C4 1.39 2.87 1.09", "Mo5 1.72 2.14 -2.06", "Mo6 2.62 -0.43 -1.97", "Mo7 -1.12 2.21 -2.02", "C -0.90 -0.37 1.09", "C 2.22 0.75 0.05", "N 1.34 1.90 0.00", "H -0.97 -1.46 1.14", "H -0.54 0.03 2.04", "H -1.89 0.04 0.86", "H 1.58 -1.31 0.67", "H 3.10 0.84 0.67", "H 1.13 2.40 2.04", "H 2.39 3.30 1.13", "H 0.67 3.66 0.86", "Mo -0.10 -0.44 -2.06", "Mo -1.93 4.71 -2.10", "Mo -3.75 2.14 -2.10", "Mo 0.79 0.86 -4.25", "Mo 2.61 3.44 -4.26", "Mo 3.51 -3.00 -2.11", "Mo 5.33 -0.42 -2.11", "Mo -1.93 0.86 -4.24", "Mo -0.11 3.42 -4.24", "Mo 4.45 2.15 -2.14", "Mo 0.78 4.74 -2.13", "Mo 1.69 -1.71 -4.25", "Mo 3.51 0.87 -4.25", "Mo -2.85 3.43 -4.26", "Mo 4.40 -1.69 -4.24", "Mo 3.51 4.72 -2.12", "Mo -2.87 -0.42 -2.13", "Mo 0.80 -3.02 -2.14"]}, "run_times": ["the ground state of a slab in VASP, in PBEsol and then RPBE and then r²SCAN (79 atoms): 2,312 s on 16 vCPUs (AMD EPYC).", "a core hole of a slab in VASP, in PBEsol and then RPBE and then r²SCAN, 7 runs (79 atoms): 1,780 to 3,374 s each on 16 vCPUs (AMD EPYC)."]}